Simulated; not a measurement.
{"formula": "AmTiSbO6", "space_group": "P312", "property": "effective masses", "method": {"name": "r²SCAN without spin–orbit coupling or phonons, as the bare bands' conductivity masses, averaged over each edge's carriers at 300 K", "program": "The DFT code and BoltzTraP2 26.3.1"}, "notes": ["A carrier's mass is the harmonic mean over directions.", "The distance to the next band is the least at one k-point, among the states within 0.1 eV of the edge.", "The masses are averaged over magnetic domains.", "A density-of-states mass is that of one band with both spins which would hold as many carriers.", "The moments are held in their order, which a real crystal may have lost at 300 K. Another order, even of nearly the same energy, can halve or double a heavy mass.", "In reality an actinide's 5f bands are much changed by spin–orbit coupling and by correlation, which are left out, so the figures for any edge that is made of them are only a rough guide.", "The remaining notes are on the crystal's structure and ground state.", "Nearly all the compounds of Am from which the hull is built are copies of like elements' compounds, so a missing competing phase is likelier than usual.", "A partly filled 5f shell has several states in r²SCAN, and a calculation can end in one that is up to 0.1 eV per atom above the lowest, with another gap and another ranking of the magnetic orders. In our tests against measurement, r²SCAN bound trivalent americium too weakly, by about 0.8 eV for each Am atom, and tetravalent by 0.4. So it can make americium divalent where it really isn't.", "The ground state's moments on americium are the spins alone, without the orbital moments that spin–orbit coupling brings. In trivalent americium, the usual kind, the orbital moment cancels the spin, so americium may really have no moment.", "r²SCAN puts the filled 5f levels of americium too high and the empty ones too low, so the real gap may be much wider than r²SCAN's, as it was by 1.5 to 2 eV in our tests of three dioxides.", "The ground state's two gaps alone don't show whether spin–orbit coupling has inverted the bands.", "With spin–orbit coupling a gap in r²SCAN is usually too narrow, unless the bands are inverted, so it needn't be nearer the real one than the gap without.", "r²SCAN can choose the wrong magnetic order, or give one to a crystal that really has none."], "caution": "Some of these results are doubtful; see the notes after them.", "structure": {"cell": {"a": 5.206, "c": 5.043}, "sites": [["Am", "1a", 0, 0, 0], ["Ti", "1d", "1/3", "2/3", 0.5], ["Sb", "1f", "2/3", "1/3", 0.5], ["O", "6l", 0.0019, 0.3695, 0.2846]], "relaxed_in": "r²SCAN", "starting_structure": "a calculated one, made by putting other elements into a structure from the Materials Project or the Crystallography Open Database, with its cell estimated from like compounds, by learned potentials and a fit to DFT's volumes"}, "values": {"electron_mass_mₑ": 6.3, "electron_masses_by_direction_mₑ": {"in the ab plane": 6.0, "along c": 7.2}, "electron_density_of_states_mass_mₑ": 4.4, "effective_density_of_conduction_states_at_300_K_per_cm3": 2.3e+20, "conduction_bottom_at": "M", "distance_to_the_next_conduction_band_of_its_spin_eV": 0.82, "distance_to_the_conduction_bottom_of_the_other_spin_eV": 0.8, "hole_mass_mₑ": 8.5, "hole_masses_by_direction_mₑ": {"in the ab plane": 8.7, "along c": 8.2}, "hole_density_of_states_mass_mₑ": 5.0, "effective_density_of_valence_states_at_300_K_per_cm3": 2.8e+20, "valence_top_at": "L", "distance_to_the_next_valence_band_of_its_spin_eV": 0.0, "distance_to_the_valence_top_of_the_other_spin_eV": 2.16}, "ground_state": {"method": "r²SCAN", "program": "dft", "energy_above_hull_meV_per_atom": 21, "magnetic_order": "ferromagnetic", "kind_of_order_is_decided_in_this_method": false}, "notes_on_the_results": {"notes": ["Spin–orbit coupling, which is left out, takes much of r²SCAN's gap, so the real masses may be far from these, and even several times lighter.", "The gap of these bands, 0.53 eV, is well under HSE06's, 3.09, so their edges may be other states than the real ones, or have other shapes.", "The remaining notes are on the crystal's structure and ground state.", "The magnetic order is undecided, since the lowest states are too close to rank with confidence.", "A distortion to a lower symmetry strains the crystal by up to 1.3% and shifts atoms by up to 0.03 Å, which is averaged out in the structure that is given."], "on_the_method": {"known_error": "We have no test on magnets or on bands as narrow as its electrons' and holes', whose masses depend strongly on the functional, and whose real carriers often hop as small polarons."}}, "run_times": {"this_property": ["r²SCAN single point with band energies, 4 runs (9 atoms, 320 k-points, spin-polarised): from 42 s (bands at 129 k-points) to 62 s (bands at 294 k-points) on 16 vCPUs (AMD EPYC), summing to 3.7 min.", "BoltzTraP2, band interpolation and Boltzmann transport (9 atoms, 4 bands, 383 irreducible k-points): 5 s on 4 vCPUs (Intel Xeon).", "Together these used 59 vCPU-minutes."]}}